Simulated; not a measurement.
{"formula": "CsNaNbOF5", "space_group": "Pbcn", "property": "orbital make-up of the electronic states", "method": {"name": "r²SCAN, with Löwdin's projections of the states", "program": "our DFT code", "known_error": "In our tests on 61 crystals, our DFT code and VASP agreed within 0.05 eV on a centre and 1 point on a share nine times in ten, but another choice of orbitals often changes a share by 10 to 60% of itself, and typically moves a centre by 0.1 eV, or by 0.3 for an early metal's d and 0.7 for a metal's p."}, "notes": ["Our DFT code projects the states on free atoms' orbitals, made orthogonal by Löwdin's method, and our own script averages over energy, so counts and shares are approximate.", "A shell's centre is the mean energy of the middle 80% of its filled states, over all its element's atoms, and its marks are the means around their 10% and 90% points. Its count includes its share of the bonds, so a formally empty shell has one too.", "What a shell has below the lowest energy that is counted, as in the 2s bands of N, O and F, is left out, so its count can be short.", "Energies are from the valence-band top, and states are counted down to −12 eV, or −17 for Cs 5p. A shell may have gaps between its marks, so its centre is a mean and needn't be a level. Weight in a distant band can pull a mark far out, and the centre too.", "The shares of the highest filled and the lowest empty state are means over any states that are degenerate with them. Those within 0.3 eV can differ, since a flatter band nearby can outweigh that state.", "The rest of the states lies in shells that aren't named, such as most elements' outer s, or in no orbital, as between the atoms. Most metals' empty p shells aren't projected on, so their neighbours' counts and shares take in part of that weight.", "The empty d shell of Cs isn't projected on, so the other atoms' shares take in part of that weight.", "These states are calculated without spin–orbit coupling, which would split Cs 5p.", "The remaining notes are on the crystal's structure and ground state.", "In a wide-gap oxide of Ti, V, Nb, Ta, Mo or W, the gap in r²SCAN is typically 0 to 15% below the measured edge of absorption, by our tests."], "structure": {"cell": {"a": 8.338, "b": 13.301, "c": 11.162}, "sites": [["Cs", "4c", 0, 0.0756, 0.25], ["Cs", "4c", 0, 0.6129, 0.25], ["Na", "8d", 0.2464, 0.3541, 0.0782], ["Nb", "8d", 0.2453, 0.3659, 0.4175], ["O", "8d", 0.2177, 0.4115, 0.2717], ["F", "8d", 0.0213, 0.3777, 0.4668], ["F", "8d", 0.0232, 0.1543, 0.9032], ["F", "8d", 0.2078, 0.0036, 0.9901], ["F", "8d", 0.2198, 0.2215, 0.3863], ["F", "8d", 0.2263, 0.1865, 0.0941]], "relaxed_in": "r²SCAN", "starting_structure": "a measured one from the Crystallography Open Database"}, "values": {"filled_shells": {"Cs 5p": {"electrons_per_atom": 6.0, "centre_eV": -4.68, "lower_mark_eV": -5.0, "upper_mark_eV": -3.3}, "Nb 4d": {"electrons_per_atom": 2.3, "centre_eV": -2.95, "lower_mark_eV": -4.2, "upper_mark_eV": -0.3}, "O 2p": {"electrons_per_atom": 4.7, "centre_eV": -0.39, "lower_mark_eV": -2.4, "upper_mark_eV": -0.1}, "F 2p": {"electrons_per_atom": 5.6, "centre_eV": -2.13, "lower_mark_eV": -3.7, "upper_mark_eV": -0.7}}, "shares_within_0.3_eV_of_the_valence_band_top_percent": {"O 2p": 63, "F 2p": 27, "Nb 4d": 6, "the rest": 4}, "shares_within_0.3_eV_of_the_conduction_band_bottom_percent": {"Nb 4d": 75, "F 2p": 20, "the rest": 5}, "shares_of_the_highest_filled_state_percent": {"O 2p": 67, "F 2p": 23, "Nb 4d": 8, "the rest": 2}, "shares_of_the_lowest_empty_state_percent": {"Nb 4d": 74, "F 2p": 19, "the rest": 6}}, "ground_state": {"method": "r²SCAN", "program": "our DFT code", "energy_above_hull_meV_per_atom": 0, "magnetic_order": "none"}, "notes_on_the_results": {"notes": ["The highest energy at which Cs 5p holds most of the states is −4.36 eV, and the next band begins 0.10 eV above that."]}, "run_times": {"this_property": ["Our DFT code, r²SCAN single point with density of states (72 atoms, 3×3×3 k-mesh, 175-point k-mesh for the density of states): 5.6 min on 16 vCPUs (Intel Xeon)."]}}